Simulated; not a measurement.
{"formula": "Cu2MnZr8(PO4)12", "space_group": "P-1", "property": "Bader charges", "method": {"name": "r²SCAN+U (U = 1.7 eV on Mn), with Bader's analysis of the density", "program": "our DFT code", "known_error": "In our tests on over 100 crystals, our DFT code's and VASP's mean charges of an element differed by 0.01 e in the median, and by about 0.3 e at most, in perchlorates, where our DFT code's match a calculation with all the electrons."}, "notes": ["Sites are numbered by element in the order of the structure's list, and are given only where an element's atoms differ by 0.05 e or more.", "A Bader charge is not an oxidation state: in a salt it's usually smaller, and in an alloy it also counts how the atoms share the space.", "Our own script averages the atoms' charges, and gives any maximum of the density on a bond between two like atoms of a non-metal or metalloid to those atoms.", "The remaining notes are on the crystal's structure and ground state.", "r²SCAN binds monovalent Cu in oxides too weakly against divalent Cu and the metal, by about 0.1 eV for each Cu atom in our test against measurement. So it makes Cu₂O unstable against CuO and Cu, though the real one is stable.", "In our tests on oxides of divalent Mn or Ni, the gap in r²SCAN with a U was mostly too narrow, by up to 1.8 eV.", "r²SCAN+U can choose the wrong magnetic order, or give one to a crystal that really has none."], "caution": "The crystal's structure or ground state is in some doubt; see the notes after the results.", "structure": {"cell": {"a": 8.932, "b": 8.975, "c": 15.485, "alpha": 89.89, "beta": 106.75, "gamma": 120.16}, "sites": [["Cu", "2i", 0.44, 0.1653, 0.6652], ["Mn", "1a", 0, 0, 0], ["Zr", "2i", 0.1283, 0.8367, 0.4259], ["Zr", "2i", 0.1489, 0.3707, 0.93], ["Zr", "2i", 0.3618, 0.3968, 0.3176], ["Zr", "2i", 0.3616, 0.909, 0.8204], ["P", "2i", 0.0354, 0.5115, 0.267], ["P", "2i", 0.0338, 0.0234, 0.7751], ["P", "2i", 0.2436, 0.7763, 0.0178], ["P", "2i", 0.249, 0.2619, 0.516], ["P", "2i", 0.4515, 0.3569, 0.1226], ["P", "2i", 0.4605, 0.8716, 0.6212], ["O", "2i", -0.0064, 0.8738, 0.2995], ["O", "2i", 0.0006, 0.3954, 0.8136], ["O", "2i", 0.052, 0.1055, 0.8693], ["O", "2i", 0.0605, 0.6084, 0.3552], ["O", "2i", 0.0798, 0.7916, 0.0222], ["O", "2i", 0.0997, 0.2808, 0.5331], ["O", "2i", 0.1298, 0.1647, 0.2478], ["O", "2i", 0.129, 0.6749, 0.7527], ["O", "2i", 0.1852, 0.5831, 1.0002], ["O", "2i", 0.1898, 0.0709, 0.495], ["O", "2i", 0.2109, 0.5135, 0.275], ["O", "2i", 0.2118, 0.0275, 0.786], ["O", "2i", 0.2653, 0.273, 0.0426], ["O", "2i", 0.2847, 0.8006, 0.5403], ["O", "2i", 0.3011, 0.8654, 0.9396], ["O", "2i", 0.3077, 0.3582, 0.4397], ["O", "2i", 0.3722, 0.9856, 0.3984], ["O", "2i", 0.3936, 0.5025, 0.909], ["O", "2i", 0.3991, 0.8613, 0.1088], ["O", "2i", 0.4175, 0.3441, 0.6082], ["O", "2i", 0.4403, 0.4454, 0.2022], ["O", "2i", 0.4395, 0.9627, 0.7004], ["O", "2i", 0.4882, 0.2122, 0.1482], ["O", "2i", 0.4863, 0.7227, 0.6524]], "relaxed_in": "r²SCAN+U (U = 1.7 eV on Mn)", "starting_structure": "a calculated one from the Materials Project"}, "values": {"mean_charges_e": {"Cu": 0.74, "Mn": 1.63, "Zr": 2.82, "P": 3.91, "O": -1.51}, "charges_of_unlike_sites_e": {"O1": -1.53, "O2": -1.48, "O3": -1.54, "O4": -1.5, "O5": -1.54, "O6": -1.51, "O7": -1.51, "O8": -1.51, "O9": -1.5, "O10": -1.54, "O11": -1.51, "O12": -1.52, "O13": -1.54, "O14": -1.51, "O15": -1.52, "O16": -1.51, "O17": -1.53, "O18": -1.5, "O19": -1.51, "O20": -1.49, "O21": -1.51, "O22": -1.48, "O23": -1.53, "O24": -1.51}, "mean_basin_volumes_Å3": {"Cu": 18.3, "Mn": 12.6, "Zr": 10.1, "P": 2.8, "O": 16.8}}, "ground_state": {"method": "r²SCAN+U", "program": "our DFT code", "energy_above_hull_meV_per_atom": 12, "magnetic_order": "ferromagnetic", "kind_of_order_is_decided_in_this_method": false}, "notes_on_the_results": {"notes": ["The basins leave out 4% of the cell, where the density is under 0.001 electrons per bohr³.", "The remaining notes are on the crystal's structure and ground state.", "The magnetic order is undecided, since the lowest states are too close to rank with confidence. The spins lie 8.9 Å or more apart and hardly couple, so they would be paramagnetic at all but the lowest temperatures."]}, "run_times": {"this_property": ["Our DFT code, r²SCAN+U single point with Bader charges (71 atoms, 72 k-points, spin-polarised): 5.7 min on 32 vCPUs (Intel Xeon)."]}}